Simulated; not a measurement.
{"series": "Guests in place of Ti at the Σ5 (210)[001] symmetric tilt boundary of TiN (rock salt)", "what_changes": "the guest", "about": "These values are gathered from the members' own records, and the series may have further members that aren't given here. A pair of members is compared in the methods that have both. The methods disagree on it if two put it in opposite orders, each by more than any stated margin, and it's otherwise too close to tell if one is within that margin. Signs are counted likewise. A percentage is null where the mean size is within the margin. Agreement between methods doesn't show that they're right.", "quantities": [{"quantity": "segregation energy, in eV: the guest's lowest form at the boundary less its lowest in the bulk, so negative where it's bound", "methods_and_checks": ["r²SCAN relaxations, from a learned potential's search, with the other methods as single points on those structures, scaled to their own lattices. They're at 0 K, with one guest in a small periodic cell. A guest is kept to its named sort of site, in the bulk too, though it may prefer another. In our tests on 6 cases in conducting compounds, twice the area moved the lowest segregation energy by 0.03 eV on average (3% of the mean size, and at most 0.05 eV), and the change in the work of separation by 0.02 eV on average (2% of the mean size, and at most 0.03 eV). Harder searches on other potentials found a form over 0.05 eV lower, in the bulk or at the boundary, in 1 of 20 random cases, and on the faces in 1 of 20. The wider cells were of NiAl, RuAl and TiN, the searches were in those, ZrN and TaN, and neither had a silicide or an antisite. Too few measurements could be compared to pass or fail our segregation energies in conducting compounds. Against the only one, a loosely measured free energy in NiAl, r²SCAN bound the guest too strongly, by 438% of the measured size."], "members": [{"member": "Al in place of Ti", "r²SCAN": -0.04, "PBEsol": -0.01, "RPBE": -0.02}, {"member": "Si in place of Ti", "r²SCAN": -0.93, "PBEsol": -0.24, "RPBE": -0.64}, {"member": "Cu in place of Ti", "r²SCAN": -0.89, "PBEsol": -0.74, "RPBE": -0.88}], "agreement": {"margin": 0.05, "all methods": {"on_each_member's_sign": {"agree": 2, "disagree": 0, "too_close_to_tell": 1}, "on_each_pair's_order": {"agree": 2, "disagree": 0, "too_close_to_tell": 1}}, "PBEsol against r²SCAN": {"on_each_member's_sign": {"agree": 2, "disagree": 0, "too_close_to_tell": 1}, "on_each_pair's_order": {"agree": 2, "disagree": 0, "too_close_to_tell": 1}, "mean_difference": 0.29, "mean_absolute_difference_as_percent_of_the_mean_size": 46.8, "mean_absolute_difference_in_changes_between_members_as_percent_of_their_mean_size": 74.2}, "RPBE against r²SCAN": {"on_each_member's_sign": {"agree": 2, "disagree": 0, "too_close_to_tell": 1}, "on_each_pair's_order": {"agree": 2, "disagree": 0, "too_close_to_tell": 1}, "mean_difference": 0.107, "mean_absolute_difference_as_percent_of_the_mean_size": 17.2, "mean_absolute_difference_in_changes_between_members_as_percent_of_their_mean_size": 31.5}}}, {"quantity": "change in the ideal work of separation, in eV for each guest, when the boundary is parted into two free faces, with the guest in its lowest form on or just under either face", "methods_and_checks": ["r²SCAN relaxations, from a learned potential's search, with the other methods as single points on those structures, scaled to their own lattices. They're at 0 K, with one guest in a small periodic cell. A guest is kept to its named sort of site, in the bulk too, though it may prefer another. In our tests on 6 cases in conducting compounds, twice the area moved the lowest segregation energy by 0.03 eV on average (3% of the mean size, and at most 0.05 eV), and the change in the work of separation by 0.02 eV on average (2% of the mean size, and at most 0.03 eV). Harder searches on other potentials found a form over 0.05 eV lower, in the bulk or at the boundary, in 1 of 20 random cases, and on the faces in 1 of 20. The wider cells were of NiAl, RuAl and TiN, the searches were in those, ZrN and TaN, and neither had a silicide or an antisite. Too few measurements could be compared to pass or fail our changes to cohesion in conducting compounds. r²SCAN had the right sign for 0 of 2 guests that mechanical tests find to strengthen NiAl's boundaries, or for 2 of 2 with the guest left where the cut finds it. No other compound was checked."], "members": [{"member": "Al in place of Ti", "r²SCAN": 0.03, "PBEsol": 0.01, "RPBE": 0.09}, {"member": "Si in place of Ti", "r²SCAN": -0.68, "PBEsol": -0.53, "RPBE": -0.67}, {"member": "Cu in place of Ti", "r²SCAN": -0.44, "PBEsol": -0.65, "RPBE": -0.46}], "agreement": {"margin": 0.05, "all methods": {"on_each_member's_sign": {"agree": 2, "disagree": 0, "too_close_to_tell": 1}, "on_each_pair's_order": {"agree": 2, "disagree": 1}}, "PBEsol against r²SCAN": {"on_each_member's_sign": {"agree": 2, "disagree": 0, "too_close_to_tell": 1}, "on_each_pair's_order": {"agree": 2, "disagree": 1}, "mean_difference": -0.0267, "mean_absolute_difference_as_percent_of_the_mean_size": 33.0, "mean_absolute_difference_in_changes_between_members_as_percent_of_their_mean_size": 50.7}, "RPBE against r²SCAN": {"on_each_member's_sign": {"agree": 2, "disagree": 0, "too_close_to_tell": 1}, "on_each_pair's_order": {"agree": 3, "disagree": 0}, "mean_difference": 0.0167, "mean_absolute_difference_as_percent_of_the_mean_size": 7.8, "mean_absolute_difference_in_changes_between_members_as_percent_of_their_mean_size": 11.3}}}]}